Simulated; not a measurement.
{"formula": "Ca2Ni4InGe3", "space_group": "P-4m2", "property": "relaxed structure and formation energy", "method": {"name": "r²SCAN", "program": "dft", "known_error": "On alloys and other crystals with few anions or none in our tests, it missed measured formation enthalpies by 0.05 eV per atom and volumes by 1.5% on average. Its competing phases and elements may have used any of our builds. Put on one zero, their energies agreed within 0.13 meV per atom in nine of ten, but about one magnetic run in fifty ended in another state."}, "notes": ["A learned potential took the relaxation's first steps, and DFT finished it. No distortion of lower symmetry was looked for, except any that an order of spins or orbitals brings, so the crystal may be unstable against one.", "The hull is built from a list of measured and predicted phases of these elements, in the same method. Most of those were relaxed by a learned potential and then loosely by DFT, which in a few left the potential's cell as it was.", "In our tests the cohesive energies of 22 transition metals missed by 0.4 eV per atom on average, and a compound carries its elements' errors in proportion.", "The states at the Fermi level are averaged over about 0.1 eV.", "A label such as Ni1 counts that element's sites, in the structure's order.", "Our list of phases has no other structure of this formula, so none was compared."], "values": {"formation_energy_eV_per_atom": -0.466, "energy_above_hull_meV_per_atom": 50, "cohesive_energy_eV_per_atom": 4.15, "band_gap_eV": 0.0, "states_at_fermi_level_per_eV_per_atom": 0.57, "unenhanced_sommerfeld_coefficient_mJ_per_K2_per_mol_of_atoms": 1.34, "density_g_per_cm3": 6.35, "volume_Å3_per_atom": 16.93, "magnetic_order": "none", "dimensions_of_bonding": 3, "is_polar": false, "nearest_neighbours_Å": {"Ni–Ge": 2.34, "Ni–In": 2.52, "Ca–Ni": 3.14}, "neighbours": {"Ca": "8 Ni at 3.14 Å, 6 Ge (4 at 3.16 and 2 at 3.31 Å) and 2 In at 3.31 Å [1 more Ge at 3.53 Å]", "Ni1 and Ni2": "4 Ge at 2.38 Å, 4 Ni at 2.93 Å and 4 Ca at 3.14 Å", "Ni3": "3 Ge (1 at 2.34 and 2 at 2.52 Å), 2 In at 2.52 Å and 4 Ca at 3.14 Å", "In": "4 Ni at 2.52 Å, 4 Ge at 2.93 Å and 4 Ca at 3.31 Å [distorted cuboctahedron]", "Ge1": "4 Ni at 2.52 Å, 4 In at 2.93 Å and 4 Ca at 3.31 Å [distorted cuboctahedron]", "Ge2": "5 Ni (1 at 2.34 and 4 at 2.38 Å) and 4 Ca at 3.16 Å [1 more Ca at 3.53 Å]"}, "shortest_distances_of_other_pairs_Å": {"Ge–Ge": 3.75}, "lowest_mixture_of_other_formulas": [{"formula": "CaNi3Ge2", "space_group": "P6_3/mmc", "share_of_atoms": 0.6, "formation_energy_eV_per_atom": -0.478, "structure_is_by_analogy": true}, {"formula": "CaNi2Ge2", "space_group": "I4/mmm", "share_of_atoms": 0.25, "formation_energy_eV_per_atom": -0.557, "structure_is_from": "the Materials Project"}, {"formula": "CaIn2", "space_group": "P6_3/mmc", "share_of_atoms": 0.15, "formation_energy_eV_per_atom": -0.594, "structure_is_from": "the Materials Project"}], "energy_above_that_mixture_meV_per_atom": 50}, "structure": {"cell": {"a": 4.138, "c": 9.888}, "sites": [["Ca", "2g", 0, 0.5, 0.239], ["Ni", "1a", 0, 0, 0], ["Ni", "1b", 0.5, 0.5, 0], ["Ni", "2g", 0, 0.5, 0.6454], ["In", "1c", 0.5, 0.5, 0.5], ["Ge", "1d", 0, 0, 0.5], ["Ge", "2g", 0, 0.5, 0.8817]], "relaxed_in": "r²SCAN", "before_relaxation": {"source": "a calculated one from the Alexandria database", "space_group": "P-4m2", "cell": {"a": 4.174, "c": 10.028}, "sites": [["Ca", "2g", 0, 0.5, 0.2381], ["Ni", "1a", 0, 0, 0], ["Ni", "1b", 0.5, 0.5, 0], ["Ni", "2g", 0, 0.5, 0.647], ["In", "1c", 0.5, 0.5, 0.5], ["Ge", "1d", 0, 0, 0.5], ["Ge", "2g", 0, 0.5, 0.8818]]}}, "notes_on_the_results": {"notes": ["The formation energy is relative to fcc Ca, ferromagnetic fcc Ni, tetragonal In and diamond Ge.", "No lower state came from starting with parallel or opposed spins."]}, "run_times": {"relaxation_and_ground_state": ["The learned potential PET-OMat, first guess at the structure, which DFT may not use (10 atoms): 8 s on 4 vCPUs (Intel Xeon).", "r²SCAN single point, 12 runs: from 13 s (10 atoms, 196 k-points, light settings) to 31 s (10 atoms, 196 k-points, spin-polarised, light settings) on 4 vCPUs (AMD EPYC), summing to 4.6 min.", "r²SCAN single point (20 atoms, 128 k-points, spin-polarised, light settings): 30 s on 16 vCPUs (AMD EPYC).", "r²SCAN relaxation (10 atoms, 256 k-points, 6 steps): 14 s on 16 vCPUs (AMD EPYC).", "r²SCAN single point with band energies (10 atoms, 256 k-points, bands at 144 k-points): 18 s on 16 vCPUs (AMD EPYC).", "Together these used 35 vCPU-minutes."]}}